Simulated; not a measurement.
{"series": "The electrode's outermost Ta site at interface 1, in a stack of monoclinic HfO₂(001) between TaN(001) electrodes, by what takes it", "what_changes": "what takes it", "about": "These values are gathered from the members' own records, and the series may have further members that aren't given here. A pair of members is compared in the methods that have both. The methods disagree on it if two put it in opposite orders, each by more than any stated margin, and it's otherwise too close to tell if one is within that margin. Signs are counted likewise. A percentage is null where the mean size is within the margin. Agreement between methods doesn't show that they're right.", "quantities": [{"quantity": "the formation energy at the electrode's Fermi level, with atoms from their elements, in eV"}, {"quantity": "the shift of the electron barrier at the nearer interface, in eV", "methods_and_checks": ["Plane-wave PAW DFT, with waves that fade out about a cutoff of 510 eV and end at 561, a shifted 2×2×1 k-mesh and 0.2 eV of Gaussian smearing, extrapolated to none. The meta-GGA r²SCAN relaxed all the atoms, and so did the screened hybrid HSE06 for a defect that was put over 3.5 Å into the oxide. The other values, with the meta-GGA LAK's and the GGA PBEsol's, are single points on r²SCAN's structures. Each functional's last run had a search for lower electronic states, and a free spin unless a note says otherwise. A hybrid gives the oxide the widest gap of these, and is the least suited to the metal. Against 10 measured barriers for electrons, in stacks with stoichiometric interfaces, HSE06 was 1.34 eV off on average (42% of their size), mostly too low. That failed our check, as it did no better between like cases than predicting no change. Against 8 measured barriers for electrons, in stacks with oxidised interfaces, HSE06 was 0.80 eV off on average (25% of their size), mostly too low. That failed our check, as it did no better between like cases than predicting no change. A defect's shift of the barrier had the measured sign in 9 of 9 cases in HSE06, as a median over sites, though 7 of those medians were under 0.1 eV. No formation energy or size of a shift was checked. The cell is neutral, so any charge on the defect comes from the electrodes, whose Fermi level sets it. Every value is for this cell's 7.5 × 10¹³ defects per cm², with no correction to a lone defect. Inside the oxide that density favours smaller charges, lowers a positive defect's levels and raises a negative one's. No value has vibrations or temperature. The electrode has drawn O outwards, so that the oxide's outer layers are rebuilt and have O vacancies of their own. The site lies in the electrode's outer plane at interface 1, where Ta128 had four N and one O."], "members": [{"member": "Al", "note": "In r²SCAN the bonding also changed over 5 Å from the defect (N91–Ta102), which is particular to this model, and the bands' shifts include that dipole. The barrier's shift is this form's, and not the defect's in general. In r²SCAN another form, in which no atom has left its site, is 0.31 eV higher, and at this cell's density shifts it by −0.03 eV instead of −0.14. The clean oxide has filled states of its own in its gap, 0.5 eV under the Fermi level in r²SCAN.", "HSE06": -0.16, "r²SCAN": -0.14, "PBEsol": -0.1}, {"member": "a vacancy", "note": "In r²SCAN Ta110 has left its site, in the electrode's outer plane at interface 1, for a place 1.8 Å away and 0.8 Å from the electrode's outer plane at interface 1. So the values are of the defect together with that rearrangement. The barrier's shift is this form's, and not the defect's in general. In r²SCAN another form, in which no atom has left its site, is 0.23 eV higher, and at this cell's density shifts it by +0.12 eV instead of −0.15. The clean oxide has filled states of its own in its gap, 0.5 eV under the Fermi level in r²SCAN."}]}]}